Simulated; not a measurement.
{"series": "Sb through sheets with no defect", "what_changes": "the sheet", "about": "These values are gathered from the members' own records, and the series may have further members that aren't given here. A pair of members is compared in the methods that have both. The methods disagree on it if two put it in opposite orders, each by more than any stated margin, and it's otherwise too close to tell if one is within that margin. Signs are counted likewise. A percentage is null where the mean size is within the margin. Agreement between methods doesn't show that they're right.", "quantities": [{"quantity": "the barrier for one neutral atom to pass through, from where it lands on the upper face (0 where it falls into the opening; a low one can hide a deep trap, as it leaves out the energy to get away), in eV", "methods_and_checks": ["Plane-wave PAW DFT in our DFT code, on a neutral, free-standing sheet. r²SCAN+rVV10 (in TaS₂ and NbS₂, rev-vdW-DF2) relaxed the minima and paths, which the learned potential PET-MAD-S 1.6 proposed, and the other functionals are single points at its structures. The barriers are unchecked, as we found no measured one for a metal's passage through a known opening. Against related measurements, mostly on supported sheets or bulk crystals, r²SCAN+rVV10 missed two of our marks. Taking a top under the free atom's energy plus 0.3 eV as passable, it gave 4 of 5 reported outcomes (3 of them inferred with DFT's help), but not the only one that was blocked, Au at bilayer silica. For K on graphene it gave a binding 46% (0.46 eV) stronger, and a height just over 7% lower, than those on graphite, against marks of 25% and 7%. It met our marks on 6 bond lengths in graphene's holes (1.2% off on average; 4 are EXAFS fits of N-doped carbon powders) and on adatoms' sites and magnetism (5 of 6 right, but not Co's site). The search can miss a lower path or minimum. A second one, with other random starts and twice the effort, moved 5 of 58 random cases' barriers by over 0.1 eV: one down by 0.4 eV (53%), and four up by 8 to 14%. Another learned potential led DFT to a barrier over 0.1 eV lower in 2 of 27 (by 4 to 5%), and to such a deeper minimum in 1 of 28 (by 7% of its binding). Cells about twice as large moved 10 barriers by 0.05 eV on average (1.5% of their mean, but 45% of the smallest), and their binding energies by up to 7%, though the cases that depend most on the k-mesh weren't among them. In 4 cases VASP, on the same structures, differed by up to 0.02 eV in the barrier (at most 8%) and up to 0.13 eV in the binding energy (29% of that one)."], "members": [{"member": "graphene", "note": "In r²SCAN+rVV10 the cell's moment is 3 μB at the upper landing and 1 at the top, so the barrier assumes that the spin changes freely on the way.", "r²SCAN+rVV10": 11.69, "HSE06+rVV10": 11.94, "rev-vdW-DF2": 11.15, "RPBE": 11.28}, {"member": "hexagonal bilayer SiO₂", "note": "In r²SCAN+rVV10 the cell's moment is 3 μB at the upper landing and 1 at the top, so the barrier assumes that the spin changes freely on the way. The top is a crossing of two electronic states, and not a smooth saddle. Other functionals would put that crossing elsewhere, so their single points there are probably too low.", "r²SCAN+rVV10": 2.7, "HSE06+rVV10": 2.61, "rev-vdW-DF2": 2.58, "RPBE": 3.49}, {"member": "monolayer 1H-MoSe₂", "note": "In r²SCAN+rVV10 the cell's moment is 3 μB at the upper landing and 1 at the top, so the barrier assumes that the spin changes freely on the way.", "r²SCAN+rVV10": 4.6, "HSE06+rVV10": 4.1, "rev-vdW-DF2": 4.32, "RPBE": 4.86}, {"member": "monolayer 1H-MoS₂", "r²SCAN+rVV10": 6.15, "HSE06+rVV10": 5.39, "rev-vdW-DF2": 6.07, "RPBE": 6.45}, {"member": "monolayer 1H-MoTe₂", "r²SCAN+rVV10": 2.88, "HSE06+rVV10": 2.4, "rev-vdW-DF2": 2.8, "RPBE": 3.05}, {"member": "monolayer 1H-NbS₂", "rev-vdW-DF2": 5.05, "r²SCAN+rVV10": 5.35, "RPBE": 5.27}, {"member": "monolayer 1H-TaS₂", "rev-vdW-DF2": 4.98, "r²SCAN+rVV10": 5.12, "RPBE": 4.99}, {"member": "monolayer 1H-WSe₂", "note": "In r²SCAN+rVV10 the cell's moment is 3 μB at the upper landing and 1 at the top, so the barrier assumes that the spin changes freely on the way.", "r²SCAN+rVV10": 5.52, "HSE06+rVV10": 5.16, "rev-vdW-DF2": 5.13, "RPBE": 5.74}, {"member": "monolayer 1H-WS₂", "note": "In r²SCAN+rVV10 the cell's moment is 3 μB at the upper landing and 1 at the top, so the barrier assumes that the spin changes freely on the way.", "r²SCAN+rVV10": 8.04, "HSE06+rVV10": 7.58, "rev-vdW-DF2": 7.7, "RPBE": 8.48}, {"member": "monolayer 1T-HfSe₂", "note": "The finer k-mesh moved r²SCAN+rVV10's binding energy from 0.71 to 0.36 eV, so it probably depends on the cell's size too. The finer k-mesh moved r²SCAN+rVV10's barrier from 2.36 to 2.77 eV, so it probably depends on the cell's size too.", "r²SCAN+rVV10": 2.77, "HSE06+rVV10": 2.72, "rev-vdW-DF2": 2.36, "RPBE": 2.31}, {"member": "monolayer 1T-HfS₂", "note": "The finer k-mesh moved r²SCAN+rVV10's binding energy from 0.65 to 0.47 eV, so it probably depends on the cell's size too. The finer k-mesh moved r²SCAN+rVV10's barrier from 3.41 to 3.79 eV, so it probably depends on the cell's size too.", "r²SCAN+rVV10": 3.79, "HSE06+rVV10": 3.73, "rev-vdW-DF2": 3.34, "RPBE": 3.25}, {"member": "monolayer 1T-PtSe₂", "note": "A trap lies on the path, out of which the atom has to climb about 2.3 eV in r²SCAN+rVV10, more than the barrier from above. The finer k-mesh moved r²SCAN+rVV10's binding energy from 1.29 to 1.04 eV, so it probably depends on the cell's size too.", "r²SCAN+rVV10": 2.21, "HSE06+rVV10": 2.25, "rev-vdW-DF2": 1.91, "RPBE": 1.88}, {"member": "monolayer 1T-PtS₂", "note": "The finer k-mesh moved r²SCAN+rVV10's binding energy from 1.14 to 0.94 eV, so it probably depends on the cell's size too.", "r²SCAN+rVV10": 3.01, "HSE06+rVV10": 3.06, "rev-vdW-DF2": 2.87, "RPBE": 2.84}, {"member": "monolayer 1T-SnS₂", "note": "The finer k-mesh moved r²SCAN+rVV10's binding energy from 1.16 to 0.83 eV, so it probably depends on the cell's size too. On that mesh the guest leaves a band partly filled, which at this coverage costs an energy that a lone atom wouldn't pay.", "r²SCAN+rVV10": 3.16, "HSE06+rVV10": 3.01, "rev-vdW-DF2": 2.81, "RPBE": 2.45}, {"member": "monolayer 1T-TiS₂", "note": "In r²SCAN+rVV10 the cell's moment is 2 μB at the upper landing and 0 at the top, so the barrier assumes that the spin changes freely on the way.", "r²SCAN+rVV10": 3.29, "HSE06+rVV10": 3.07, "rev-vdW-DF2": 3.11, "RPBE": 2.93}, {"member": "monolayer 1T-ZrS₂", "note": "The finer k-mesh moved r²SCAN+rVV10's binding energy from 0.75 to 0.55 eV, so it probably depends on the cell's size too. On that mesh the guest leaves a band partly filled, which at this coverage costs an energy that a lone atom wouldn't pay.", "r²SCAN+rVV10": 2.9, "HSE06+rVV10": 2.73, "rev-vdW-DF2": 2.75, "RPBE": 2.54}, {"member": "monolayer GaS", "note": "In r²SCAN+rVV10 the cell's moment is 3 μB at the upper landing and 1 at the top, so the barrier assumes that the spin changes freely on the way.", "r²SCAN+rVV10": 2.77, "HSE06+rVV10": 2.52, "rev-vdW-DF2": 2.45, "RPBE": 3.0}, {"member": "monolayer GaSe", "note": "In r²SCAN+rVV10 the cell's moment is 3 μB at the upper landing and 1 at the top, so the barrier assumes that the spin changes freely on the way.", "r²SCAN+rVV10": 1.18, "HSE06+rVV10": 1.05, "rev-vdW-DF2": 0.79, "RPBE": 1.0}, {"member": "monolayer InSe", "r²SCAN+rVV10": 1.17, "HSE06+rVV10": 1.12, "rev-vdW-DF2": 1.08, "RPBE": 1.2}, {"member": "monolayer h-BN", "note": "In r²SCAN+rVV10 the cell's moment is 3 μB at the upper landing and 1 at the top, so the barrier assumes that the spin changes freely on the way.", "r²SCAN+rVV10": 9.95, "HSE06+rVV10": 10.11, "rev-vdW-DF2": 9.3, "RPBE": 9.2}], "agreement": {"margin": 0.1, "all methods": {"on_each_member's_sign": {"agree": 20, "disagree": 0}, "on_each_pair's_order": {"agree": 163, "disagree": 18, "too_close_to_tell": 9}}, "rev-vdW-DF2 against r²SCAN+rVV10": {"on_each_member's_sign": {"agree": 20, "disagree": 0}, "on_each_pair's_order": {"agree": 179, "disagree": 0, "too_close_to_tell": 11}, "mean_difference": -0.285, "mean_absolute_difference_as_percent_of_the_mean_size": 6.5, "mean_absolute_difference_in_changes_between_members_as_percent_of_their_mean_size": 6.3}, "RPBE against r²SCAN+rVV10": {"on_each_member's_sign": {"agree": 20, "disagree": 0}, "on_each_pair's_order": {"agree": 168, "disagree": 13, "too_close_to_tell": 9}, "mean_difference": -0.102, "mean_absolute_difference_as_percent_of_the_mean_size": 7.8, "mean_absolute_difference_in_changes_between_members_as_percent_of_their_mean_size": 15.8}, "HSE06+rVV10 against r²SCAN+rVV10": {"on_each_member's_sign": {"agree": 18, "disagree": 0}, "on_each_pair's_order": {"agree": 141, "disagree": 3, "too_close_to_tell": 9}, "mean_difference": -0.179, "mean_absolute_difference_as_percent_of_the_mean_size": 5.4, "mean_absolute_difference_in_changes_between_members_as_percent_of_their_mean_size": 9.6}}}, {"quantity": "the atom's binding energy in the deepest minimum that was found at the opening with the sheet's atoms in their places, from the free atom (positive where it binds), in eV", "methods_and_checks": ["Plane-wave PAW DFT in our DFT code, on a neutral, free-standing sheet. r²SCAN+rVV10 (in TaS₂ and NbS₂, rev-vdW-DF2) relaxed the minima and paths, which the learned potential PET-MAD-S 1.6 proposed, and the other functionals are single points at its structures. The barriers are unchecked, as we found no measured one for a metal's passage through a known opening. Against related measurements, mostly on supported sheets or bulk crystals, r²SCAN+rVV10 missed two of our marks. Taking a top under the free atom's energy plus 0.3 eV as passable, it gave 4 of 5 reported outcomes (3 of them inferred with DFT's help), but not the only one that was blocked, Au at bilayer silica. For K on graphene it gave a binding 46% (0.46 eV) stronger, and a height just over 7% lower, than those on graphite, against marks of 25% and 7%. It met our marks on 6 bond lengths in graphene's holes (1.2% off on average; 4 are EXAFS fits of N-doped carbon powders) and on adatoms' sites and magnetism (5 of 6 right, but not Co's site). The search can miss a lower path or minimum. A second one, with other random starts and twice the effort, moved 5 of 58 random cases' barriers by over 0.1 eV: one down by 0.4 eV (53%), and four up by 8 to 14%. Another learned potential led DFT to a barrier over 0.1 eV lower in 2 of 27 (by 4 to 5%), and to such a deeper minimum in 1 of 28 (by 7% of its binding). Cells about twice as large moved 10 barriers by 0.05 eV on average (1.5% of their mean, but 45% of the smallest), and their binding energies by up to 7%, though the cases that depend most on the k-mesh weren't among them. In 4 cases VASP, on the same structures, differed by up to 0.02 eV in the barrier (at most 8%) and up to 0.13 eV in the binding energy (29% of that one)."], "members": [{"member": "graphene", "r²SCAN+rVV10": 0.17, "HSE06+rVV10": 0.19, "rev-vdW-DF2": 0.18, "RPBE": -0.09}, {"member": "hexagonal bilayer SiO₂", "note": "The top is a crossing of two electronic states, and not a smooth saddle. Other functionals would put that crossing elsewhere, so their single points there are probably too low.", "r²SCAN+rVV10": 0.15, "HSE06+rVV10": 0.16, "rev-vdW-DF2": 0.15, "RPBE": -0.11}, {"member": "monolayer 1H-MoSe₂", "r²SCAN+rVV10": 0.29, "HSE06+rVV10": 0.34, "rev-vdW-DF2": 0.35, "RPBE": -0.07}, {"member": "monolayer 1H-MoS₂", "r²SCAN+rVV10": 0.28, "HSE06+rVV10": 0.3, "rev-vdW-DF2": 0.49, "RPBE": -0.2}, {"member": "monolayer 1H-MoTe₂", "r²SCAN+rVV10": 0.41, "HSE06+rVV10": 0.49, "rev-vdW-DF2": 0.58, "RPBE": -0.02}, {"member": "monolayer 1H-NbS₂", "rev-vdW-DF2": 2.94, "RPBE": 2.04}, {"member": "monolayer 1H-TaS₂", "rev-vdW-DF2": 2.46, "RPBE": 1.57}, {"member": "monolayer 1H-WSe₂", "r²SCAN+rVV10": 0.25, "HSE06+rVV10": 0.31, "rev-vdW-DF2": 0.3, "RPBE": -0.08}, {"member": "monolayer 1H-WS₂", "r²SCAN+rVV10": 0.23, "HSE06+rVV10": 0.28, "rev-vdW-DF2": 0.28, "RPBE": -0.09}, {"member": "monolayer 1T-HfSe₂", "note": "The finer k-mesh moved r²SCAN+rVV10's binding energy from 0.71 to 0.36 eV, so it probably depends on the cell's size too. The finer k-mesh moved r²SCAN+rVV10's barrier from 2.36 to 2.77 eV, so it probably depends on the cell's size too.", "r²SCAN+rVV10": 0.36, "HSE06+rVV10": 0.53, "rev-vdW-DF2": 0.79, "RPBE": 0.03}, {"member": "monolayer 1T-HfS₂", "note": "The finer k-mesh moved r²SCAN+rVV10's binding energy from 0.65 to 0.47 eV, so it probably depends on the cell's size too. The finer k-mesh moved r²SCAN+rVV10's barrier from 3.41 to 3.79 eV, so it probably depends on the cell's size too.", "r²SCAN+rVV10": 0.47, "HSE06+rVV10": 0.59, "rev-vdW-DF2": 0.8, "RPBE": 0.07}, {"member": "monolayer 1T-PtSe₂", "note": "In r²SCAN+rVV10 a minimum with an atom of the sheet out of its place lies 0.26 eV deeper. The finer k-mesh moved r²SCAN+rVV10's binding energy from 1.29 to 1.04 eV, so it probably depends on the cell's size too.", "r²SCAN+rVV10": 1.04, "HSE06+rVV10": 1.22, "rev-vdW-DF2": 1.26, "RPBE": 0.42}, {"member": "monolayer 1T-PtS₂", "note": "The finer k-mesh moved r²SCAN+rVV10's binding energy from 1.14 to 0.94 eV, so it probably depends on the cell's size too.", "r²SCAN+rVV10": 0.94, "HSE06+rVV10": 1.09, "rev-vdW-DF2": 1.13, "RPBE": 0.27}, {"member": "monolayer 1T-SnS₂", "note": "The finer k-mesh moved r²SCAN+rVV10's binding energy from 1.16 to 0.83 eV, so it probably depends on the cell's size too. On that mesh the guest leaves a band partly filled, which at this coverage costs an energy that a lone atom wouldn't pay.", "r²SCAN+rVV10": 0.83, "HSE06+rVV10": 0.94, "rev-vdW-DF2": 1.44, "RPBE": 0.51}, {"member": "monolayer 1T-TiS₂", "r²SCAN+rVV10": 1.53, "HSE06+rVV10": 1.28, "rev-vdW-DF2": 1.89, "RPBE": 1.19}, {"member": "monolayer 1T-ZrS₂", "note": "The finer k-mesh moved r²SCAN+rVV10's binding energy from 0.75 to 0.55 eV, so it probably depends on the cell's size too. On that mesh the guest leaves a band partly filled, which at this coverage costs an energy that a lone atom wouldn't pay.", "r²SCAN+rVV10": 0.55, "HSE06+rVV10": 0.51, "rev-vdW-DF2": 0.77, "RPBE": 0.25}, {"member": "monolayer GaS", "r²SCAN+rVV10": 0.18, "HSE06+rVV10": 0.22, "rev-vdW-DF2": 0.22, "RPBE": -0.09}, {"member": "monolayer GaSe", "r²SCAN+rVV10": 0.2, "HSE06+rVV10": 0.25, "rev-vdW-DF2": 0.25, "RPBE": -0.09}, {"member": "monolayer InSe", "r²SCAN+rVV10": 0.34, "HSE06+rVV10": 0.48, "rev-vdW-DF2": 0.52, "RPBE": -0.09}, {"member": "monolayer h-BN", "r²SCAN+rVV10": 0.16, "HSE06+rVV10": 0.17, "rev-vdW-DF2": 0.17, "RPBE": -0.11}]}]}